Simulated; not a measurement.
{"formula": "ScMg2Ag2", "space_group": "Cmmm", "property": "plasma frequency and Fermi velocity", "method": {"name": "r²SCAN", "program": "The DFT code and BoltzTraP2 26.3.1", "known_error": "In our tests on 28 metals, its plasma frequencies missed the measured ones by 13% in the median and were mostly too high, most of all in the magnets Fe and FeSn, at 1.7 and 2.6 times the measured."}, "notes": ["BoltzTraP2 interpolated the bands from 872 irreducible k-points. The sums over the Fermi surface are at 300 K, without spin–orbit coupling. The plasma frequency is Drude's, unscreened. All electrons are taken to have one mean free path λ, which isn't calculated. Correlations that make electrons heavier are left out."], "structure": {"cell": {"a": 3.356, "b": 18.799, "c": 3.29}, "sites": [["Sc", "2a", 0, 0, 0], ["Mg", "4i", 0, 0.1793, 0], ["Ag", "4j", 0, 0.4074, 0.5]], "relaxed_in": "r²SCAN", "starting_structure": "a calculated one from the Alexandria database"}, "values": {"plasma_frequency_eV": 5.42, "rms_fermi_velocity_1e5_m_per_s": 7.05, "resistivity_times_mean_free_path_1e-16_ohm_m2": 12.4, "lowest_plasma_frequency_eV": 5.16, "highest_plasma_frequency_eV": 5.63, "resistivity_times_mean_free_path_along_best_axis_1e-16_ohm_m2": 11.7, "resistivity_times_mean_free_path_along_worst_axis_1e-16_ohm_m2": 12.8}, "ground_state": {"method": "r²SCAN", "program": "dft", "energy_above_hull_meV_per_atom": 81, "magnetic_order": "none"}, "notes_on_the_results": {"notes": ["The plasma frequency is 5.63 eV along a, 5.47 along c and 5.16 along b, with a root mean square of 5.42. On their own k-mesh, these sums have 0.47 states per eV and atom at the Fermi level.", "The resistivity times λ is 11.7 × 10⁻¹⁶ Ω m² along a, 12.7 along b and 12.8 along c, with a harmonic mean of 12.4."]}, "run_times": {"this_property": ["r²SCAN single point with band energies, 4 runs (5 atoms, 480 k-points): from 7 s (bands at 132 k-points) to 21 s (bands at 320 k-points) on 4 vCPUs (AMD EPYC), summing to 58 s.", "r²SCAN single point with band energies (5 atoms, 480 k-points, bands at 872 k-points): 8 s on 16 vCPUs (AMD EPYC).", "BoltzTraP2, band interpolation and Boltzmann transport, 3 runs (5 atoms, 4 bands): from 12 s (132 irreducible k-points) to 14 s (345 irreducible k-points) on 4 vCPUs (Intel Xeon), summing to 38 s.", "Together these used 8.5 vCPU-minutes."]}}